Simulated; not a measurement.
{"material": "Ir(111) on Ti-ended PbTiO₃(100) (tetragonal perovskite structure)", "family": "metal films on oxides and halides", "design": {"metal": "Ir(111)", "substrate": "PbTiO3(100):Ti"}, "interface": "Ir(111) on Ti-ended PbTiO₃(100) (tetragonal perovskite structure)", "metal_structure": "fcc", "model": "A clean film on a clean face, at 0 K. It is strained to a common cell with at least six of its atoms to a layer, and never to a smaller one or a multiple of that, even where the two lattices match, so it usually meets the face at many different sites. The work of adhesion is the work to part them, or twice the metal's surface energy if that is less. The contact angle follows from it by the Young–Dupré equation.", "method": "r²SCAN+rVV10 with PAW at 450 eV, in the DFT code. The learned potential PET-MAD searched for the face's reconstruction and the film's placing, and DFT relaxed the lowest that it found, with the ceramic's lower half held and the film's outer layers rigid. There is no dipole correction. Each material's crystal and surface energy, and an insulator's band edges, were calculated once beforehand, and aren't among this design's timed runs.", "check_against_measurements": {"summary": "The work of adhesion was compared with published wetting, mostly read at second hand (Harding 1970, Ogino 1973, Li 1992, Gladkikh 2015, and others). Nearly all is of liquid drops, whose works were divided by 0.78, the median ratio of the liquids' measured tensions to the calculated surface energies. On 46 pairs, changes were 0.73 J/m² off, against 0.84 for predicting none, but changes of substrate alone were no better than predicting none, and Fe, Co and Ni on silica came out about 1 J/m² too low. So the least change is supported only for a change of metal. A single contact angle, fitted to all pairs, does better, at 0.60. Pairs that reacted in the laboratory were left out, though some are allowed here, such as Ti on MgO. The angle was not scored, and the height and the barrier are unchecked. Three pairs that were found later, on Y₂O₃ and BaTiO₃, were missed by 0.4 to 0.6 J/m², and leave those figures nearly as they are. Only 16 of the listed crystals were compared, so the rest are unchecked, as are films of Sb, Bi and compounds.", "properties": {"work of adhesion": {"bar": "missed, with an error in a change of 0.73 J/m² where at most 0.45 was allowed, and 73% of signs right where 80% were needed", "least_change_taken_as_resolved": "0.8 J/m²"}}, "failed": {"a work of adhesion's change between two substrates": "an error in a change of 0.68 J/m², against a bar of 0.45 and 0.60 for predicting no change"}}, "warnings": ["This face's ending names its highest atoms, or an ionic crystal's highest cation, which needn't make up its whole outer plane.", "A barrier below about 1 eV may be no barrier at all, since r²SCAN's Fermi level stops near its own conduction edge, which lies up to 0.8 eV below HSE06's.", "There is no Hubbard U, and no spin unless the metal is a magnet, so electrons that pass to the oxide's cations are poorly described.", "There is no spin–orbit coupling, which weakens the bonds of metallic bismuth, and lowers the conduction edge of a compound of lead or bismuth."], "work_of_adhesion_J_per_m2": 1.62, "work_to_part_J_per_m2": 1.62, "work_to_part_before_sides_relax_J_per_m2": 2.41, "work_to_part_by_PET_MAD_J_per_m2": 0.97, "contact_angle_degrees": 116, "metal_surface_energy_J_per_m2": 2.91, "ceramic_surface_energy_mean_of_both_faces_J_per_m2": 1.07, "first_layer_above_highest_ceramic_atom_angstrom": 2.1, "first_layer_to_nearest_ceramic_atom": {"Ir–Ti": {"least_angstrom": 2.49, "mean_angstrom": 2.8}, "Ir–O": {"least_angstrom": 2.12, "mean_angstrom": 2.43}, "Ir–Pb": {"least_angstrom": 4.23, "mean_angstrom": 4.45}}, "in_the_top_angstrom_of_a_cell_of_the_bare_face": "2 O and 1 Ti", "area_angstrom2": 65.3, "film_principal_strains": [0.0605, -0.0325], "angle_as_laid_between_film_shortest_in_plane_bond_and_face_shortest_repeat_degrees": 8.8, "k_mesh": [5, 2, 1], "electron_barrier_with_HSE06_edges_eV": 0.96, "ceramic_HSE06_gap_on_its_mesh_eV": 2.93, "barrier_range_over_the_middle_atoms_eV": 0.21, "barrier_definition": "The bulk's HSE06 conduction edge, lined up on the electrostatic potential at the slab's middle atoms, less the slab's r²SCAN+rVV10 Fermi level. The range is the span of those atoms' line-ups. That span is between single sites of a thin, relaxed slab, and isn't the mean's error. In 173 test designs the innermost atoms alone moved the mean by at most about 0.25 eV.", "bulk_HSE06_and_r2SCAN_edges_seconds_on_16_CPUs": 9, "crystals": ["PbTiO₃ is indexed in P4mm, with a = 3.874 Å, c = 4.215 Å, as DFT relaxed it. It started from the Crystallography Open Database's entry 2107521, which PET-MAD relaxed first."], "structure_relaxed_by_PET_MAD": {"cell_angstrom": [[3.874, 4.215, 0.0], [-7.749, 8.43, 0.0], [0.0, 0.0, 29.539]], "elements": ["Ti", "Ti", "Ti", "Ti", "O", "O", "O", "O", "O", "O", "O", "O", "Pb", "Pb", "Pb", "Pb", "O", "O", "O", "O", "Ti", "Ti", "Ti", "Ti", "O", "O", "O", "O", "O", "O", "O", "O", "Pb", "Pb", "Pb", "Pb", "O", "O", "O", "O", "Ti", "Ti", "Ti", "Ti", "O", "O", "O", "O", "O", "O", "O", "O", "Pb", "Pb", "Pb", "Pb", "O", "O", "O", "O", "Ir", "Ir", "Ir", "Ir", "Ir", "Ir", "Ir", "Ir", "Ir", "Ir", "Ir", "Ir", "Ir", "Ir", "Ir", "Ir", "Ir", "Ir", "Ir", "Ir", "Ir", "Ir", "Ir", "Ir", "Ir", "Ir", "Ir", "Ir", "Ir", "Ir", "Ir", "Ir", "Ir", "Ir", "Ir", "Ir", "Ir", "Ir", "Ir", "Ir"], "positions_angstrom": [[-1.944, 2.474, 15.211], [-1.85, 6.759, 15.11], [-5.847, 6.357, 15.156], [1.9, 2.004, 15.173], [1.544, 4.943, 15.312], [-1.582, 4.941, 15.32], [-2.335, 8.716, 15.243], [-5.646, 8.629, 15.205], [0.036, 7.34, 15.257], [-3.95, 6.337, 15.262], [-3.918, 10.978, 15.358], [0.028, 2.398, 14.881], [-3.762, 4.381, 13.127], [-3.928, 8.442, 13.116], [-0.035, -0.067, 13.252], [0.086, 4.253, 13.406], [-2.034, 2.753, 13.24], [-1.953, 6.831, 13.213], [-5.88, 6.703, 13.238], [2.091, 2.574, 13.264], [-1.913, 2.297, 11.291], [-1.9, 6.496, 11.236], [-5.834, 6.45, 11.236], [1.92, 2.266, 11.27], [1.98, 4.748, 11.348], [-1.935, 4.729, 11.255], [-1.997, 8.896, 11.246], [-5.805, 8.924, 11.314], [-0.001, 6.874, 11.258], [-3.899, 6.814, 11.286], [-3.871, 11.075, 11.254], [0.024, 2.621, 11.321], [-0.0, 8.407, 9.332], [-3.874, 8.407, 9.332], [-3.874, 12.622, 9.332], [-0.0, 4.192, 9.332], [-1.937, 2.609, 9.332], [-1.937, 6.824, 9.332], [-5.812, 6.824, 9.332], [1.937, 2.609, 9.332], [-1.937, 2.232, 7.343], [-1.937, 6.447, 7.343], [-5.812, 6.447, 7.343], [1.937, 2.232, 7.343], [1.939, 4.669, 7.339], [-1.935, 4.669, 7.339], [-1.935, 8.884, 7.339], [-5.81, 8.884, 7.339], [0.0, 6.845, 7.377], [-3.874, 6.845, 7.377], [-3.874, 11.06, 7.377], [0.0, 2.63, 7.377], [-0.003, 8.214, 5.5], [-3.878, 8.214, 5.5], [-3.878, 12.429, 5.5], [-0.003, 3.999, 5.5], [-1.937, 2.619, 5.501], [-1.937, 6.834, 5.501], [-5.811, 6.834, 5.501], [1.937, 2.619, 5.501], [1.422, 12.398, 17.379], [-0.375, 10.296, 17.353], [-3.333, 10.713, 17.432], [-1.352, 12.737, 17.402], [-3.953, 13.251, 17.598], [-6.621, 13.551, 17.441], [-2.159, 15.26, 17.617], [-4.802, 15.674, 17.592], [0.231, 7.656, 17.387], [2.221, 9.713, 17.413], [2.553, 11.343, 19.596], [0.643, 9.222, 19.601], [-2.031, 9.699, 19.606], [-0.103, 11.784, 19.58], [-2.814, 12.184, 19.684], [-5.517, 12.618, 19.706], [-0.882, 14.281, 19.698], [-3.611, 14.725, 19.756], [-6.352, 15.138, 19.658], [-4.314, 17.293, 19.67], [-0.068, 6.139, 21.826], [1.87, 8.246, 21.826], [-0.842, 8.668, 21.826], [1.095, 10.775, 21.826], [-1.617, 11.197, 21.826], [-4.329, 11.618, 21.826], [0.32, 13.304, 21.826], [-2.392, 13.726, 21.826], [-5.104, 14.147, 21.826], [-3.167, 16.255, 21.826], [1.482, 12.321, 24.039], [-0.455, 10.213, 24.039], [-3.167, 10.635, 24.039], [-1.23, 12.742, 24.039], [-3.942, 13.164, 24.039], [-6.654, 13.585, 24.039], [-2.005, 15.271, 24.039], [-4.717, 15.693, 24.039], [0.32, 7.684, 24.039], [2.257, 9.792, 24.039]]}, "structure_relaxed_by_DFT": {"cell_angstrom": [[3.874, 4.215, 0.0], [-7.749, 8.43, 0.0], [0.0, 0.0, 29.539]], "elements": ["Ti", "Ti", "Ti", "Ti", "O", "O", "O", "O", "O", "O", "O", "O", "Pb", "Pb", "Pb", "Pb", "O", "O", "O", "O", "Ti", "Ti", "Ti", "Ti", "O", "O", "O", "O", "O", "O", "O", "O", "Pb", "Pb", "Pb", "Pb", "O", "O", "O", "O", "Ti", "Ti", "Ti", "Ti", "O", "O", "O", "O", "O", "O", "O", "O", "Pb", "Pb", "Pb", "Pb", "O", "O", "O", "O", "Ir", "Ir", "Ir", "Ir", "Ir", "Ir", "Ir", "Ir", "Ir", "Ir", "Ir", "Ir", "Ir", "Ir", "Ir", "Ir", "Ir", "Ir", "Ir", "Ir", "Ir", "Ir", "Ir", "Ir", "Ir", "Ir", "Ir", "Ir", "Ir", "Ir", "Ir", "Ir", "Ir", "Ir", "Ir", "Ir", "Ir", "Ir", "Ir", "Ir"], "positions_angstrom": [[-1.92, 2.475, 15.153], [-1.848, 6.75, 15.084], [-5.854, 6.371, 15.128], [1.886, 1.987, 15.116], [1.522, 4.952, 15.271], [-1.59, 4.926, 15.242], [-2.329, 8.705, 15.189], [-5.62, 8.594, 15.19], [0.044, 7.325, 15.234], [-3.951, 6.328, 15.197], [-3.92, 10.947, 15.287], [0.028, 2.346, 14.791], [-3.77, 4.406, 13.143], [-3.915, 8.434, 13.134], [-0.034, -0.066, 13.212], [0.073, 4.254, 13.354], [-2.032, 2.767, 13.206], [-1.943, 6.828, 13.196], [-5.881, 6.69, 13.214], [2.097, 2.574, 13.222], [-1.919, 2.301, 11.28], [-1.898, 6.493, 11.227], [-5.829, 6.448, 11.231], [1.924, 2.257, 11.262], [1.982, 4.745, 11.338], [-1.931, 4.722, 11.236], [-1.991, 8.89, 11.234], [-5.806, 8.911, 11.298], [-0.002, 6.863, 11.24], [-3.892, 6.799, 11.272], [-3.87, 11.063, 11.225], [0.022, 2.616, 11.304], [0.0, 8.407, 9.332], [-3.874, 8.407, 9.332], [-3.874, 12.622, 9.332], [0.0, 4.192, 9.332], [-1.937, 2.609, 9.332], [-1.937, 6.824, 9.332], [-5.812, 6.824, 9.332], [1.937, 2.609, 9.332], [-1.937, 2.232, 7.343], [-1.937, 6.447, 7.343], [-5.812, 6.447, 7.343], [1.937, 2.232, 7.343], [1.939, 4.669, 7.339], [-1.935, 4.669, 7.339], [-1.935, 8.884, 7.339], [-5.81, 8.884, 7.339], [0.0, 6.845, 7.377], [-3.874, 6.845, 7.377], [-3.874, 11.06, 7.377], [0.0, 2.63, 7.377], [-0.003, 8.214, 5.5], [-3.878, 8.214, 5.5], [-3.878, 12.429, 5.5], [-0.003, 3.999, 5.5], [-1.937, 2.619, 5.501], [-1.937, 6.834, 5.501], [-5.811, 6.834, 5.501], [1.937, 2.619, 5.501], [1.404, 12.409, 17.304], [-0.385, 10.3, 17.286], [-3.39, 10.721, 17.354], [-1.366, 12.74, 17.345], [-3.975, 13.247, 17.501], [-6.66, 13.535, 17.367], [-2.208, 15.248, 17.522], [-4.816, 15.676, 17.497], [0.206, 7.656, 17.329], [2.187, 9.694, 17.35], [2.556, 11.33, 19.517], [0.638, 9.212, 19.511], [-2.046, 9.672, 19.526], [-0.108, 11.763, 19.492], [-2.82, 12.17, 19.578], [-5.52, 12.615, 19.61], [-0.901, 14.261, 19.594], [-3.655, 14.687, 19.666], [-6.361, 15.123, 19.564], [-4.308, 17.291, 19.585], [-0.071, 6.13, 21.729], [1.866, 8.237, 21.729], [-0.846, 8.659, 21.729], [1.091, 10.766, 21.729], [-1.621, 11.188, 21.729], [-4.333, 11.609, 21.729], [0.316, 13.295, 21.729], [-2.396, 13.717, 21.729], [-5.108, 14.138, 21.729], [-3.171, 16.246, 21.729], [1.478, 12.312, 23.943], [-0.459, 10.204, 23.943], [-3.171, 10.626, 23.943], [-1.234, 12.733, 23.943], [-3.946, 13.155, 23.943], [-6.658, 13.576, 23.943], [-2.009, 15.262, 23.943], [-4.721, 15.684, 23.943], [0.316, 7.675, 23.943], [2.253, 9.783, 23.943]]}, "run_times": ["search of a film's placings with PET-MAD (100 atoms): 74 s on 16 vCPUs (AMD EPYC).", "r²SCAN+rVV10 relaxation of a slab, 5 runs (40 to 100 atoms): 45 to 348 s each on 16 vCPUs (AMD EPYC).", "r²SCAN+rVV10 levels of a slab (100 atoms): 60 s on 16 vCPUs (AMD EPYC)."]}